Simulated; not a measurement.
{"formula": "TiO2", "space_group": "I4_1/amd", "property": "the electronic and static permittivities, Born charges and optical vibrations at Γ", "method": {"name": "the dielectric response, starting from the crystal as relaxed in PBEsol", "program": "our DFT code", "run_in": "PBEsol", "as_run": ["Our DFT code calculated the response to a field and the vibrations at Γ by perturbation theory in PBEsol, for the relaxed crystal. The k-mesh may be coarse for the vibrations. It wasn't refined further, since a small error in their forces would change the static permittivity by under 4%."], "by_quantity": ["birefringence: PBEsol, of the electrons alone, at long wavelengths; in size", "refractive index: PBEsol, of the electrons alone, at long wavelengths"], "in_general": "Perturbation theory gives the electronic permittivity and, except in most magnets, the Born charges. Where it can't take the ground state's functional, another stands in. Harmonic vibrations give the ions' part. Against measurements, r²SCAN's electronic permittivity was typically 5% off (HSE06's 2%), at worst 31% high or 66% low, and the top frequency 3%. Across 120 crystals, r²SCAN's static permittivity was typically 4% off below 20, and 21% above. Our DFT code gives the electrons' response and force constants. A repeat uses VASP. Our own scripts take slopes where runs give only forces or Berry phases, impose symmetry and sum rules, find the modes, and apply Gonze and Lee's formulas."}, "caution": "Some of these results are doubtful; see the notes after them.", "values": {"electronic_permittivity": 6.66, "static_permittivity": 51.0, "refractive_index": 2.581, "birefringence": 0.112, "lowest_optical_vibration_at_Γ_in_cm⁻¹": 133, "highest_vibration_at_Γ_without_the_longitudinal_shift_in_cm⁻¹": 618, "highest_vibration_at_Γ_with_the_longitudinal_shift_in_cm⁻¹": 841}, "structure": {"origin_choice": 2, "cell": {"a": 3.77, "c": 9.553}, "sites": [["Ti", "4a", 0, 0.75, 0.125], ["O", "8e", 0, 0.25, 0.0825]], "relaxed_in": "PBEsol", "starting_structure": "a measured one from the Crystallography Open Database"}, "notes_on_the_results": {"notes": ["Our DFT code calculated the response to a field and the vibrations at Γ by perturbation theory in PBEsol, for the relaxed crystal. The k-mesh may be coarse for the vibrations. It wasn't refined further, since a small error in their forces would change the static permittivity by under 4%.", "Electronic permittivity ε∞, with the ions held: 6.85 in the plane of a and b and 6.28 along c, with a mean of 6.66. Well below the gap and above the vibrations, the mean gives a refractive index of 2.581, and the birefringence is 0.112, with the lower index for a field along c.", "Born charges in e, as means over directions: Ti +6.27, O −3.14 (principal values −5.43, −2.86 and −1.11).", "Static permittivity, with the ions free and the cell held: 61.8 in the plane of a and b and 29.3 along c, with a mean of 51.0. Of the 44.3 that the ions add to the mean, 29.9 comes from the vibration at 227 cm⁻¹ (kinetic energy 62% O and 38% Ti), 7.69 from that at 328 cm⁻¹ (60% O and 40% Ti) and 6.77 from that at 418 cm⁻¹ (98% O). The polar vibrations' mean frequency, weighted by what each adds and taken over inverse squares, is 254 cm⁻¹.", "Optical vibrations at Γ, without the longitudinal shift, in cm⁻¹: 133 (×2), 169 (×2), 227* (×2), 328*, 373, 418* (×2), 490, 512, 537, 618 (×2). Those marked * are infrared-active. The lowest one's kinetic energy is 99% Ti, and the highest one's 100% O. With the field that a long polar wave brings, the highest frequency in any direction is 841 cm⁻¹, and that vibration's kinetic energy is 72% O and 28% Ti."]}, "run_times": {"this_calculation": ["Our DFT code, PBEsol DFPT Γ-point phonons, permittivity and Born charges with their ground state (6 atoms, 200 k-points, further k-points of its own for the field's response): 11 s on 4 vCPUs (AMD EPYC)."]}}